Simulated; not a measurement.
{"formula": "Fe2Pt", "space_group": "C2/m", "property": "magnetic ground state among collinear orders", "method": {"name": "r²SCAN", "program": "dft", "known_error": "On metals of V to Ni other than oxides and halides in our tests, it told rightly whether a magnet has a net moment or is an antiferromagnet in 82 of 96, made strong magnets' net moments 14% too large on average, and gave moments to 13 of 22 that have no magnetic order. Its competing phases and elements may have used one too. Put on one zero, their energies agreed within 0.13 meV per atom in nine of ten, but about one magnetic run in fifty ended in another state."}, "notes": ["The moments are spins alone, and a site's is that within a sphere whose radius is about 0.4 of its atom's shortest bond.", "A label such as Fe1 counts that element's sites, in the structure's order.", "The values with spin–orbit coupling rest on a further run, with no atom moved and the spins started along c. All the others leave it out.", "Moments that are too large can reverse the polarisation's sign, as they do in iron.", "r²SCAN puts the magnetic metals Cr, Fe and Co too low in energy beside many of their compounds, so one that has been made can seem unstable, most of all where that element is among its competing phases.", "In our tests r²SCAN made most magnetic metals' net moments too large, a few by over half. A weak moment can be several times too large, and even a large one may not be real."], "caution": "Some of these results are doubtful; see the notes after them.", "structure": {"cell": {"a": 8.516, "b": 3.638, "c": 5.445, "beta": 107.34}, "sites": [["Fe", "2a", 0, 0, 0], ["Fe", "2c", 0, 0, 0.5], ["Fe", "4i", 0.3348, 0, 0.1696], ["Pt", "4i", 0.3373, 0, 0.6778]], "relaxed_in": "r²SCAN", "starting_structure": "a calculated one from the Alexandria database"}, "values": {"magnetic_order": "ferromagnetic", "kind_of_order_is_decided_in_this_method": true, "net_moment_μB_per_formula_unit": 6.42, "magnetisation_T": 1.86, "site_moments_μB": {"Fe1": 3.09, "Fe2": 3.14, "Fe3": 3.16, "Pt": 0.4}, "spin_polarisation_at_fermi_level_percent": -58, "with_spin_orbit": {"sizes_of_spin_moments_μB": {"Fe": 3.12, "Pt": 0.39}, "net_spin_moment_μB_per_formula_unit": 6.38}, "without_it_on_the_same_k_points": {"sizes_of_spin_moments_μB": {"Fe": 3.12, "Pt": 0.39}, "net_spin_moment_μB_per_formula_unit": 6.38}, "list_of_orders": [{"order": "parallel spins", "energy_meV_per_magnetic_atom": 0}, {"order": "spins opposed in half of the Fe1–Fe3 pairs at 2.57 Å, none of the Fe3–Fe3 pairs at 2.62 Å and half of the Fe1–Fe2 pairs at 2.67 Å", "energy_meV_per_magnetic_atom": 117}, {"order": "spins opposed in none of the Fe1–Fe3 pairs at 2.57 Å, none of the Fe3–Fe3 pairs at 2.62 Å and all of the Fe1–Fe2 pairs at 2.67 Å", "energy_meV_per_magnetic_atom": 131}, {"order": "spins opposed in all of the Fe1–Fe3 pairs at 2.57 Å, none of the Fe3–Fe3 pairs at 2.62 Å and none of the Fe1–Fe2 pairs at 2.67 Å", "energy_meV_per_magnetic_atom": 155}]}, "ground_state": {"method": "r²SCAN", "program": "dft", "energy_above_hull_meV_per_atom": 43}, "notes_on_the_results": {"notes": ["By their coarse meshes of k-points, the list's energies can be several meV off.", "The polarisation is averaged over about 0.1 eV, and is negative since it favours the minority spin.", "Another structure of this formula, one from Alexandria in space group I4_1/amd, lies 9 meV per atom below the crystal.", "This is the lowest state found from 16 collinear starts. The list's distances and energies, per Fe, are from rougher runs with fewer k-points, on the structure to which parallel spins first relaxed. With the two compared states relaxed and with the full k-points, the best other state (spins opposed in all of the Fe1–Fe3 pairs at 2.57 Å, all of Fe3–Fe3 at 2.62 Å and none of Fe1–Fe2 at 2.67 Å) lies 105 meV per Fe higher. The list leaves out further states, from +140 up."]}}